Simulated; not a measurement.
{"series": "Os in amorphous films", "what_changes": "the film", "about": "These values are gathered from the members' own records, and the series may have further members that aren't given here. A pair of members is compared in the methods that have both. The methods disagree on it if two put it in opposite orders, each by more than any stated margin, and it's otherwise too close to tell if one is within that margin. Signs are counted likewise. A percentage is null where the mean size is within the margin. Agreement between methods doesn't show that they're right.", "quantities": [{"quantity": "the energy of solution from its own crystal, at the stablest charge with the Fermi level at mid-gap, in eV", "methods_and_checks": ["Plane-wave PAW DFT, at Γ, as means over one to four periodic amorphous cells. The cells were quenched by a learned potential, or built by bond switching with an assumed chemistry and annealed by one, and then relaxed by DFT. r²SCAN found the structures. The other methods are single points at its lowest sites and its one or two highest tops, and may themselves prefer others. DD-PBE0 is PBE0 with 1/ε∞ of exact exchange. The guest is one added atom, and a charge is the whole cell's. No energy of solution was checked against a measurement. Mid-gap is at another absolute energy in each film. A missed site leaves an energy too high, most often for a metal that reacts with the film."], "members": [{"member": "amorphous AlN", "r²SCAN": 3.41, "r²SCAN+rVV10": 3.41, "PBEsol": 3.47}, {"member": "amorphous Al₂O₃", "note": "Its charge is +2. r²SCAN's cells give 5.71, 5.01, 4.00 and 5.61. Some have doubts on their site or state.", "r²SCAN": 5.08, "r²SCAN+rVV10": 4.95, "PBEsol": 5.01}, {"member": "amorphous Al₂SiO₅", "note": "Its charge is 0. r²SCAN's cells give 5.40 and 4.87. The cells are too small for a higher charge, which may be stabler.", "r²SCAN": 5.14, "r²SCAN+rVV10": 5.13, "PBEsol": 5.08}, {"member": "amorphous Al₃O₃N", "note": "Its charge is +1. r²SCAN's cells give 4.86 and 5.18.", "r²SCAN": 5.02, "r²SCAN+rVV10": 4.96, "PBEsol": 4.86}, {"member": "amorphous As₂Se₃", "note": "Its charge is 0. r²SCAN's cells give 0.91 and 0.46. Some have doubts on their site or state.", "r²SCAN": 0.68, "r²SCAN+rVV10": 0.72, "PBEsol": 0.48}, {"member": "amorphous CaMgSi₂O₆", "note": "Its charge is +1. r²SCAN's cells give 3.57 and 4.91.", "r²SCAN": 4.24, "r²SCAN+rVV10": 4.2, "PBEsol": 4.4}, {"member": "amorphous Ga₂O₃", "note": "Its charge is +3 in r²SCAN and r²SCAN+rVV10; +4 in PBEsol. r²SCAN's cells give 0.97 and 1.49. Some have doubts on their site or state.", "r²SCAN": 1.23, "r²SCAN+rVV10": 1.1, "PBEsol": 1.29}, {"member": "amorphous GeO₂", "note": "The cells are too small for a higher charge, which may be stabler.", "r²SCAN": 3.22, "r²SCAN+rVV10": 3.27, "PBEsol": 3.13}, {"member": "amorphous GeSe", "note": "Its charge is 0. r²SCAN's cells give 0.11 and 0.01.", "r²SCAN": 0.06, "r²SCAN+rVV10": 0.11, "PBEsol": 0.18}, {"member": "amorphous GeSe₂", "note": "Its charge is 0. r²SCAN's cells give 0.16, 0.68 and 0.71. Some have doubts on their site or state.", "r²SCAN": 0.52, "PBEsol": 0.45}, {"member": "amorphous GeS₂", "note": "Its charge is 0. r²SCAN's cells give 0.54 and 0.78. Some have doubts on their site or state.", "r²SCAN+rVV10": 0.75, "PBEsol": 0.57}, {"member": "amorphous Ge₂As₃Se₅", "note": "Its charge is 0 in r²SCAN; −1 in r²SCAN+rVV10 and PBEsol. r²SCAN's cells give 1.13 and 0.84. No lower charge than the stablest was tried. Some have doubts on their site or state.", "r²SCAN": 0.99, "r²SCAN+rVV10": 1.02, "PBEsol": 0.75}, {"member": "amorphous HfAl₂O₅", "note": "Some have doubts on their site or state.", "r²SCAN": 3.4, "r²SCAN+rVV10": 3.27, "PBEsol": 3.6}, {"member": "amorphous HfO₂", "note": "Its charge is +2. r²SCAN's cells give 4.00, 2.99, 4.14 and 3.29. Some have doubts on their site or state.", "r²SCAN+rVV10": 3.45, "PBEsol": 3.65}, {"member": "amorphous HfSiO₄", "note": "Its charge is +1. r²SCAN's cells give 3.96, 4.57 and 4.70. Some have doubts on their site or state.", "r²SCAN": 4.41, "r²SCAN+rVV10": 4.38, "PBEsol": 4.82}, {"member": "amorphous Hf₂Si₂O₅N₂", "note": "Its charge is 0 in r²SCAN and PBEsol; +1 in r²SCAN+rVV10. r²SCAN's cells give 3.91 and 3.49.", "r²SCAN": 3.7, "r²SCAN+rVV10": 3.63, "PBEsol": 3.52}, {"member": "amorphous LaAlO₃", "note": "Its charge is +2. r²SCAN's cells give 3.38 and 3.46.", "r²SCAN": 3.42, "r²SCAN+rVV10": 3.29, "PBEsol": 3.81}, {"member": "amorphous La₂Hf₂O₇", "note": "Its charge is +2. r²SCAN's cells give 3.58 and 3.20.", "r²SCAN": 3.39, "PBEsol": 3.67}, {"member": "amorphous La₂O₃", "note": "Its charge is +2. r²SCAN's cells give 2.92 and 1.63. Cell 3 partly crystallised and is left out, though other metals' means in this film may include it.", "r²SCAN+rVV10": 2.16, "PBEsol": 2.36}, {"member": "amorphous La₂Si₂O₇", "note": "Its charge is +2. r²SCAN's cells give 2.35 and 4.10."}, {"member": "amorphous MgAl₂O₄", "note": "Its charge is +1. r²SCAN's cells give 5.59 and 5.23.", "r²SCAN": 5.41, "r²SCAN+rVV10": 5.35, "PBEsol": 5.33}, {"member": "amorphous MgSiO₃", "note": "Its charge is +2. r²SCAN's cells give 5.31 and 4.38.", "r²SCAN": 4.85, "r²SCAN+rVV10": 4.77, "PBEsol": 5.24}, {"member": "amorphous Na₂Si₂O₅", "note": "Its charge is +2. r²SCAN's cells give 3.66 and 4.21. The cells are too small for a higher charge, which may be stabler.", "r²SCAN": 3.94, "r²SCAN+rVV10": 3.87}, {"member": "amorphous Nb₂O₅", "note": "Some have doubts on their site or state.", "r²SCAN": -0.63, "PBEsol": -0.18}, {"member": "amorphous Sc₂O₃", "note": "Its charge is +3 in r²SCAN and r²SCAN+rVV10; +2 in PBEsol. r²SCAN's cells give 3.08 and 3.56.", "r²SCAN": 3.32, "r²SCAN+rVV10": 3.22, "PBEsol": 3.35}, {"member": "amorphous SiBCN with 8% H", "note": "Its charge is 0. r²SCAN's cells give 0.22, 0.47 and 2.51. Some have doubts on their site or state.", "r²SCAN+rVV10": 1.06, "PBEsol": 0.89}, {"member": "amorphous SiOCN with 11% H", "note": "Its charge is 0. r²SCAN's cells give 4.03, 3.40 and 2.96.", "r²SCAN": 3.46, "r²SCAN+rVV10": 3.53, "PBEsol": 3.64}, {"member": "amorphous SiO₂", "note": "Its charge is 0. r²SCAN's cells give 5.94, 6.02, 5.14 and 5.96. Some have doubts on their site or state.", "r²SCAN": 5.76, "r²SCAN+rVV10": 5.84, "PBEsol": 6.16}, {"member": "amorphous SiO₂ of low density", "note": "Its charge is 0. r²SCAN's cells give 5.87 and 5.84. The cells are too small for a higher charge, which may be stabler. Some have doubts on their site or state.", "r²SCAN": 5.85, "r²SCAN+rVV10": 5.98, "PBEsol": 6.26}, {"member": "amorphous SiO₂ of ordinary density, built by bond switching", "note": "Its charge is 0. r²SCAN's cells give 6.35 and 5.72. Some have doubts on their site or state.", "r²SCAN": 6.03, "r²SCAN+rVV10": 6.1, "PBEsol": 6.46}, {"member": "amorphous SiO₂ with one OH group to six Si", "note": "Its charge is 0. r²SCAN's cells give 4.59, 4.56 and 4.66. Some have doubts on their site or state.", "r²SCAN": 4.6, "r²SCAN+rVV10": 4.67, "PBEsol": 5.18}, {"member": "amorphous SiOₓ with x = 1.5", "note": "Its charge is 0. r²SCAN's cells give 2.10 and 2.33.", "r²SCAN": 2.22, "r²SCAN+rVV10": 2.26, "PBEsol": 2.29}, {"member": "amorphous SiOₓ with x = 1.75", "note": "Its charge is 0. r²SCAN's cells give 3.28 and 3.69.", "r²SCAN": 3.48, "r²SCAN+rVV10": 3.57, "PBEsol": 3.66}, {"member": "amorphous Si₂N₂O", "note": "Its charge is −1. r²SCAN's cells give 3.52, 4.50 and 2.42. No lower charge than the stablest was tried. Some have doubts on their site or state.", "r²SCAN": 3.48, "r²SCAN+rVV10": 3.49, "PBEsol": 3.65}, {"member": "amorphous Si₃N₄", "note": "Its charge is 0. r²SCAN's cells give 3.16, 3.29, 3.90 and 2.83. Some have doubts on their site or state.", "r²SCAN": 3.3, "r²SCAN+rVV10": 3.28, "PBEsol": 3.4}, {"member": "amorphous Si₄O₅N₂", "note": "Its charge is 0. r²SCAN's cells give 4.62 and 2.89.", "r²SCAN": 3.75, "r²SCAN+rVV10": 3.8, "PBEsol": 4.43}, {"member": "amorphous SrTiO₃", "note": "Some have doubts on their site or state.", "r²SCAN": 2.22, "r²SCAN+rVV10": 2.19, "PBEsol": 2.64}, {"member": "amorphous Ta₂O₅", "r²SCAN": 1.76, "r²SCAN+rVV10": 1.67, "PBEsol": 1.97}, {"member": "amorphous Ta₃N₅", "note": "Its charge is +2. r²SCAN's cells give 0.41 and -0.57. Some have doubts on their site or state.", "r²SCAN+rVV10": -0.21, "PBEsol": -0.33}, {"member": "amorphous TeO₂", "note": "Its charge is +1 in r²SCAN and r²SCAN+rVV10; +2 in PBEsol. r²SCAN's cells give 1.62 and 1.67.", "r²SCAN": 1.64, "r²SCAN+rVV10": 1.59, "PBEsol": 1.61}, {"member": "amorphous TiO₂", "note": "Its charge is +4. r²SCAN's cells give -0.09, -0.81 and -0.60.", "r²SCAN": -0.5, "r²SCAN+rVV10": -0.56, "PBEsol": 0.02}, {"member": "amorphous TiSi₂O₆", "note": "Its charge is +2. r²SCAN's cells give 2.61 and 3.60. The cells are too small for a higher charge, which may be stabler.", "r²SCAN+rVV10": 3.14, "PBEsol": 3.53}, {"member": "amorphous WO₃", "note": "Its charge is +4. r²SCAN's cells give -2.68 and -3.54.", "r²SCAN+rVV10": -2.71, "PBEsol": -2.6}, {"member": "amorphous Y₂Si₂O₇", "note": "Its charge is +2. r²SCAN's cells give 2.95 and 3.68. Some have doubts on their site or state.", "r²SCAN": 3.32, "r²SCAN+rVV10": 3.18, "PBEsol": 3.66}, {"member": "amorphous Zn₂SiO₄", "note": "Its charge is +2. r²SCAN's cells give 3.05 and 1.87.", "r²SCAN": 2.46, "r²SCAN+rVV10": 2.36, "PBEsol": 2.47}, {"member": "amorphous ZrO₂", "r²SCAN": 2.21, "r²SCAN+rVV10": 2.09, "PBEsol": 2.44}, {"member": "amorphous ZrSiO₄", "note": "Its charge is +2 in r²SCAN and r²SCAN+rVV10; +1 in PBEsol. r²SCAN's cells give 3.18 and 4.20.", "r²SCAN": 3.69, "r²SCAN+rVV10": 3.67, "PBEsol": 3.84}, {"member": "amorphous Zr₂Al₂O₇", "note": "Its charge is +2. r²SCAN's cells give 3.90 and 2.96. Some have doubts on their site or state.", "r²SCAN": 3.43, "r²SCAN+rVV10": 3.35, "PBEsol": 3.52}, {"member": "amorphous silicon oxycarbide with 9% C and no H", "note": "Its charge is 0. r²SCAN's cells give 3.87, 4.99 and 3.89.", "r²SCAN": 4.25, "r²SCAN+rVV10": 4.3, "PBEsol": 4.28}, {"member": "amorphous sp²-bonded BN", "note": "Some have doubts on their site or state.", "r²SCAN+rVV10": 1.86, "PBEsol": 1.65}, {"member": "borophosphosilicate glass with three B and two P to 14 Si", "note": "Its charge is 0. r²SCAN's cells give 5.42 and 4.99.", "r²SCAN": 5.21, "r²SCAN+rVV10": 5.27, "PBEsol": 5.56}, {"member": "borosilicate glass with four B to 15 Si", "note": "Its charge is 0. r²SCAN's cells give 6.38 and 6.12.", "r²SCAN": 6.25, "r²SCAN+rVV10": 6.32, "PBEsol": 6.75}, {"member": "densified amorphous SiO₂", "r²SCAN": 5.88, "r²SCAN+rVV10": 5.91, "PBEsol": 6.37}, {"member": "fluorosilicate glass (SiOF) with 7% F", "note": "Its charge is 0. r²SCAN's cells give 6.25, 6.10 and 5.72.", "r²SCAN": 6.02, "r²SCAN+rVV10": 6.1, "PBEsol": 6.32}, {"member": "hydrogenated amorphous carbon (a-C:H) with 36% H", "note": "Its charge is 0. r²SCAN's cells give 2.80 and 2.88.", "r²SCAN": 2.84, "r²SCAN+rVV10": 2.83, "PBEsol": 2.75}, {"member": "hydrogenated amorphous silicon carbide (SiC:H) with 42% H", "note": "Its charge is 0. r²SCAN's cells give 1.89, 0.95 and 1.65.", "r²SCAN": 1.5, "r²SCAN+rVV10": 1.53, "PBEsol": 1.47}, {"member": "hydrogenated amorphous silicon carbonitride (SiCN:H) with 21% H", "note": "Its charge is 0. r²SCAN's cells give 0.66 and 0.53. Some have doubts on their site or state.", "PBEsol": 0.62}, {"member": "hydrogenated amorphous silicon carbonitride (SiCN:H) with 39% H", "note": "Its charge is 0. r²SCAN's cells give 2.73, 2.99, 2.09 and 2.58.", "r²SCAN": 2.6, "r²SCAN+rVV10": 2.66, "PBEsol": 2.52}, {"member": "hydrogenated amorphous silicon nitride (SiN:H) with 20% H", "note": "Its charge is 0. r²SCAN's cells give 2.21, 2.82, 2.62 and 0.79. Some have doubts on their site or state.", "r²SCAN": 2.11, "r²SCAN+rVV10": 2.12, "PBEsol": 2.05}, {"member": "hydrogenated amorphous silicon, with 10% H", "note": "Its charge is 0. r²SCAN's cells give -0.23, -0.67 and -0.08. Some have doubts on their site or state.", "r²SCAN": -0.33, "r²SCAN+rVV10": -0.26, "PBEsol": -0.21}, {"member": "organosilicate glass (SiCOH) with CH₂ as a quarter of its bridges", "note": "Its charge is 0. r²SCAN's cells give 4.69, 4.65 and 4.53.", "r²SCAN": 4.63, "r²SCAN+rVV10": 4.72, "PBEsol": 4.84}, {"member": "organosilicate glass (SiCOH) with one methyl group to each Si", "note": "Its charge is 0. r²SCAN's cells give 4.33, 4.70 and 4.38.", "r²SCAN+rVV10": 4.61, "PBEsol": 4.67}, {"member": "organosilicate glass (SiCOH) with one methyl group to three Si", "note": "Its charge is 0. r²SCAN's cells give 4.51, 4.75 and 4.37.", "r²SCAN": 4.54, "r²SCAN+rVV10": 4.66, "PBEsol": 4.56}, {"member": "organosilicate glass (SiCOH) with two methyl groups to three Si", "note": "Its charge is 0. r²SCAN's cells give 4.65, 4.89, 4.86 and 4.41.", "r²SCAN": 4.7, "r²SCAN+rVV10": 4.85, "PBEsol": 4.83}, {"member": "phosphosilicate glass with one P to eight Si", "note": "Its charge is 0. r²SCAN's cells give 4.96, 5.59 and 5.27. Some have doubts on their site or state.", "r²SCAN": 5.27, "r²SCAN+rVV10": 5.34, "PBEsol": 5.75}, {"member": "porous organosilicate glass (SiCOH) with two methyl groups to three Si", "note": "Its charge is 0. r²SCAN's cells give 4.42, 4.45 and 4.73.", "r²SCAN": 4.54, "r²SCAN+rVV10": 4.76, "PBEsol": 4.71}, {"member": "silicon-rich hydrogenated amorphous silicon nitride (SiN:H) with 13% H", "note": "Its charge is 0. r²SCAN's cells give 0.50 and 0.56.", "r²SCAN": 0.53, "r²SCAN+rVV10": 0.56, "PBEsol": 0.48}]}, {"quantity": "the energy of solution from the free atom, at the stablest charge with the Fermi level at mid-gap, in eV", "methods_and_checks": ["Plane-wave PAW DFT, at Γ, as means over one to four periodic amorphous cells. The cells were quenched by a learned potential, or built by bond switching with an assumed chemistry and annealed by one, and then relaxed by DFT. r²SCAN found the structures. The other methods are single points at its lowest sites and its one or two highest tops, and may themselves prefer others. DD-PBE0 is PBE0 with 1/ε∞ of exact exchange. The guest is one added atom, and a charge is the whole cell's. No energy of solution was checked against a measurement. Mid-gap is at another absolute energy in each film. A missed site leaves an energy too high, most often for a metal that reacts with the film."], "members": [{"member": "amorphous AlN", "note": "Its charge is 0. r²SCAN's cells give -4.85, -4.49 and -4.68.", "r²SCAN": -4.67, "r²SCAN+rVV10": -5.15, "PBEsol": -6.0, "HSE06": -4.27, "DD-PBE0": -4.27}, {"member": "amorphous Al₂O₃", "note": "Its charge is +2 in r²SCAN, r²SCAN+rVV10, PBEsol and HSE06; +3 in DD-PBE0. r²SCAN's cells give -2.38, -3.07, -4.09 and -2.48. Some have doubts on their site or state.", "r²SCAN+rVV10": -3.62, "PBEsol": -4.46, "HSE06": -3.18, "DD-PBE0": -3.53}, {"member": "amorphous Al₂SiO₅", "note": "Its charge is 0 in r²SCAN, r²SCAN+rVV10 and PBEsol; +2 in HSE06 and DD-PBE0. r²SCAN's cells give -2.68 and -3.22. The cells are too small for a higher charge, which may be stabler.", "r²SCAN": -2.95, "r²SCAN+rVV10": -3.44, "PBEsol": -4.38, "HSE06": -2.65, "DD-PBE0": -2.96}, {"member": "amorphous Al₃O₃N", "note": "Its charge is +1 in r²SCAN, r²SCAN+rVV10 and PBEsol; +2 in HSE06 and DD-PBE0. r²SCAN's cells give -3.22 and -2.91.", "r²SCAN": -3.06, "r²SCAN+rVV10": -3.6, "PBEsol": -4.6, "HSE06": -2.94, "DD-PBE0": -3.03}, {"member": "amorphous As₂Se₃", "note": "Its charge is 0. r²SCAN's cells give -7.18 and -7.63. Some have doubts on their site or state.", "r²SCAN": -7.4, "r²SCAN+rVV10": -7.84, "PBEsol": -8.98, "HSE06": -6.87, "DD-PBE0": -7.21}, {"member": "amorphous CaMgSi₂O₆", "note": "Its charge is +1 in r²SCAN, r²SCAN+rVV10 and PBEsol; +2 in HSE06; +3 in DD-PBE0. r²SCAN's cells give -4.51 and -3.17.", "r²SCAN": -3.84, "r²SCAN+rVV10": -4.36, "PBEsol": -5.06, "HSE06": -3.7, "DD-PBE0": -4.05}, {"member": "amorphous Ga₂O₃", "note": "Its charge is +3 in r²SCAN and r²SCAN+rVV10; +4 in PBEsol, HSE06 and DD-PBE0. r²SCAN's cells give -7.12 and -6.60. Some have doubts on their site or state.", "r²SCAN": -6.86, "r²SCAN+rVV10": -7.46, "PBEsol": -8.17, "HSE06": -7.26, "DD-PBE0": -7.5}, {"member": "amorphous GeO₂", "note": "Its charge is +1 in r²SCAN, r²SCAN+rVV10 and PBEsol; +2 in HSE06 and DD-PBE0. r²SCAN's cells give -4.86 and -4.87. The cells are too small for a higher charge, which may be stabler.", "r²SCAN": -4.86, "r²SCAN+rVV10": -5.29, "PBEsol": -6.33, "HSE06": -4.32, "DD-PBE0": -4.23}, {"member": "amorphous GeSe", "note": "Its charge is 0. r²SCAN's cells give -7.97 and -8.08.", "r²SCAN": -8.03, "r²SCAN+rVV10": -8.45, "PBEsol": -9.28, "HSE06": -7.59, "DD-PBE0": -7.81}, {"member": "amorphous GeSe₂", "note": "Its charge is 0. r²SCAN's cells give -7.93, -7.40 and -7.38. Some have doubts on their site or state.", "r²SCAN": -7.57, "r²SCAN+rVV10": -7.97, "PBEsol": -9.01, "HSE06": -7.05, "DD-PBE0": -7.22}, {"member": "amorphous GeS₂", "note": "Its charge is 0. r²SCAN's cells give -7.55 and -7.31. Some have doubts on their site or state.", "r²SCAN": -7.43, "r²SCAN+rVV10": -7.81, "PBEsol": -8.9, "HSE06": -6.69, "DD-PBE0": -6.71}, {"member": "amorphous Ge₂As₃Se₅", "note": "Its charge is 0 in r²SCAN, HSE06 and DD-PBE0; −1 in r²SCAN+rVV10 and PBEsol. r²SCAN's cells give -6.95 and -7.25. No lower charge than the stablest was tried. Some have doubts on their site or state.", "r²SCAN": -7.1, "r²SCAN+rVV10": -7.55, "PBEsol": -8.71, "HSE06": -6.65, "DD-PBE0": -6.9}, {"member": "amorphous HfAl₂O₅", "note": "Some have doubts on their site or state.", "r²SCAN": -4.69, "r²SCAN+rVV10": -5.29, "HSE06": -4.61, "DD-PBE0": -4.74}, {"member": "amorphous HfO₂", "note": "Its charge is +2. r²SCAN's cells give -4.08, -5.09, -3.94 and -4.80. Some have doubts on their site or state.", "r²SCAN": -4.48, "r²SCAN+rVV10": -5.11, "PBEsol": -5.82, "HSE06": -4.3, "DD-PBE0": -4.3}, {"member": "amorphous HfSiO₄", "note": "Its charge is +1 in r²SCAN, r²SCAN+rVV10 and PBEsol; +2 in HSE06 and DD-PBE0. r²SCAN's cells give -4.12, -3.52 and -3.39. Some have doubts on their site or state.", "r²SCAN": -3.68, "r²SCAN+rVV10": -4.18, "PBEsol": -4.64, "HSE06": -3.33, "DD-PBE0": -3.44}, {"member": "amorphous Hf₂Si₂O₅N₂", "note": "Its charge is 0 in r²SCAN and PBEsol; +1 in r²SCAN+rVV10, HSE06 and DD-PBE0. r²SCAN's cells give -4.18 and -4.59.", "r²SCAN": -4.39, "r²SCAN+rVV10": -4.94, "PBEsol": -5.94, "HSE06": -3.95, "DD-PBE0": -3.9}, {"member": "amorphous LaAlO₃", "note": "Its charge is +2. r²SCAN's cells give -4.70 and -4.62.", "r²SCAN": -4.66, "r²SCAN+rVV10": -5.28, "PBEsol": -5.65, "HSE06": -4.4, "DD-PBE0": -4.51}, {"member": "amorphous La₂Hf₂O₇", "note": "Its charge is +2. r²SCAN's cells give -4.51 and -4.88.", "r²SCAN": -4.7, "r²SCAN+rVV10": -5.33, "PBEsol": -5.8, "HSE06": -4.43, "DD-PBE0": -4.46}, {"member": "amorphous La₂O₃", "note": "Its charge is +2 in r²SCAN, r²SCAN+rVV10 and PBEsol; +3 in HSE06 and DD-PBE0. r²SCAN's cells give -5.17 and -6.46. Cell 3 partly crystallised and is left out, though other metals' means in this film may include it.", "r²SCAN": -5.81, "r²SCAN+rVV10": -6.4, "PBEsol": -7.11, "HSE06": -5.78, "DD-PBE0": -5.79}, {"member": "amorphous La₂Si₂O₇", "note": "Its charge is +2 in r²SCAN, r²SCAN+rVV10 and PBEsol; +3 in HSE06 and DD-PBE0. r²SCAN's cells give -5.73 and -3.98. Some have doubts on their site or state.", "r²SCAN": -4.86, "r²SCAN+rVV10": -5.46, "PBEsol": -5.73, "HSE06": -4.56, "DD-PBE0": -4.78}, {"member": "amorphous MgAl₂O₄", "note": "Its charge is +1 in r²SCAN, r²SCAN+rVV10 and PBEsol; +2 in HSE06 and DD-PBE0. r²SCAN's cells give -2.50 and -2.85.", "r²SCAN": -2.68, "r²SCAN+rVV10": -3.21, "PBEsol": -4.13, "HSE06": -2.73, "DD-PBE0": -3.01}, {"member": "amorphous MgSiO₃", "note": "Its charge is +2. r²SCAN's cells give -2.78 and -3.70.", "r²SCAN": -3.24, "r²SCAN+rVV10": -3.79, "PBEsol": -4.22, "HSE06": -3.39, "DD-PBE0": -3.74}, {"member": "amorphous Na₂Si₂O₅", "note": "Its charge is +2. r²SCAN's cells give -4.43 and -3.87. The cells are too small for a higher charge, which may be stabler.", "r²SCAN": -4.15, "r²SCAN+rVV10": -4.69, "PBEsol": -4.99, "HSE06": -4.28, "DD-PBE0": -4.8}, {"member": "amorphous Nb₂O₅", "note": "Its charge is +4. r²SCAN's cells give -8.16 and -9.28. Some have doubts on their site or state.", "r²SCAN": -8.72, "r²SCAN+rVV10": -9.22, "PBEsol": -9.64, "HSE06": -8.94, "DD-PBE0": -8.82}, {"member": "amorphous Sc₂O₃", "note": "Its charge is +3 in r²SCAN, r²SCAN+rVV10, HSE06 and DD-PBE0; +2 in PBEsol. r²SCAN's cells give -5.01 and -4.53.", "r²SCAN": -4.77, "r²SCAN+rVV10": -5.34, "PBEsol": -6.11, "HSE06": -4.45, "DD-PBE0": -4.46}, {"member": "amorphous SiBCN with 8% H", "note": "Some have doubts on their site or state.", "r²SCAN": -7.02, "r²SCAN+rVV10": -7.5, "PBEsol": -8.57, "HSE06": -6.57, "DD-PBE0": -6.47}, {"member": "amorphous SiOCN with 11% H", "note": "Its charge is 0. r²SCAN's cells give -4.05, -4.69 and -5.13.", "r²SCAN": -4.62, "r²SCAN+rVV10": -5.03, "PBEsol": -5.82, "HSE06": -4.01, "DD-PBE0": -3.65}, {"member": "amorphous SiO₂", "note": "Its charge is 0 in r²SCAN, r²SCAN+rVV10, PBEsol and HSE06; +1 in DD-PBE0. r²SCAN's cells give -2.15, -2.07, -2.95 and -2.12. Some have doubts on their site or state.", "r²SCAN": -2.32, "r²SCAN+rVV10": -2.72, "PBEsol": -3.3, "HSE06": -1.69, "DD-PBE0": -1.5}, {"member": "amorphous SiO₂ of low density", "note": "Its charge is 0 in r²SCAN, r²SCAN+rVV10, PBEsol and HSE06; +1 in DD-PBE0. r²SCAN's cells give -2.22 and -2.25. The cells are too small for a higher charge, which may be stabler. Some have doubts on their site or state.", "r²SCAN+rVV10": -2.58, "PBEsol": -3.2, "HSE06": -1.68, "DD-PBE0": -1.23}, {"member": "amorphous SiO₂ of ordinary density, built by bond switching", "note": "Its charge is 0 in r²SCAN, r²SCAN+rVV10 and PBEsol; +1 in HSE06 and DD-PBE0. r²SCAN's cells give -1.74 and -2.37. Some have doubts on their site or state.", "r²SCAN": -2.05, "r²SCAN+rVV10": -2.46, "PBEsol": -3.01, "HSE06": -1.48, "DD-PBE0": -1.57}, {"member": "amorphous SiO₂ with one OH group to six Si", "note": "Its charge is 0 in r²SCAN, r²SCAN+rVV10, PBEsol and HSE06; +1 in DD-PBE0. r²SCAN's cells give -3.50, -3.52 and -3.42. Some have doubts on their site or state.", "r²SCAN": -3.48, "r²SCAN+rVV10": -3.89, "PBEsol": -4.28, "HSE06": -2.7, "DD-PBE0": -2.66}, {"member": "amorphous SiOₓ with x = 1.5", "note": "Its charge is 0. r²SCAN's cells give -5.99 and -5.75.", "r²SCAN": -5.87, "r²SCAN+rVV10": -6.3, "PBEsol": -7.18, "HSE06": -5.18, "DD-PBE0": -4.7}, {"member": "amorphous SiOₓ with x = 1.75", "note": "Its charge is 0. r²SCAN's cells give -4.81 and -4.40.", "r²SCAN": -4.6, "r²SCAN+rVV10": -4.99, "PBEsol": -5.8, "HSE06": -3.9, "DD-PBE0": -3.26}, {"member": "amorphous Si₂N₂O", "note": "Its charge is −1 in r²SCAN, r²SCAN+rVV10 and PBEsol; 0 in HSE06 and DD-PBE0. r²SCAN's cells give -4.57, -3.59 and -5.66. No lower charge than the stablest was tried. Some have doubts on their site or state.", "r²SCAN": -4.61, "r²SCAN+rVV10": -5.07, "PBEsol": -5.82, "HSE06": -3.97, "DD-PBE0": -3.85}, {"member": "amorphous Si₃N₄", "note": "Its charge is 0. r²SCAN's cells give -4.92, -4.80, -4.18 and -5.25. Some have doubts on their site or state.", "r²SCAN": -4.79, "r²SCAN+rVV10": -5.29, "PBEsol": -6.06, "HSE06": -4.4, "DD-PBE0": -4.4}, {"member": "amorphous Si₄O₅N₂", "note": "Its charge is 0. r²SCAN's cells give -3.47 and -5.20.", "r²SCAN": -4.33, "r²SCAN+rVV10": -4.76, "PBEsol": -5.04, "HSE06": -3.74, "DD-PBE0": -3.51}, {"member": "amorphous SrTiO₃", "note": "Its charge is +4. r²SCAN's cells give -6.73 and -5.00. Some have doubts on their site or state.", "r²SCAN": -5.87, "r²SCAN+rVV10": -6.37, "PBEsol": -6.82, "HSE06": -5.63, "DD-PBE0": -5.66}, {"member": "amorphous Ta₂O₅", "note": "Its charge is +4. r²SCAN's cells give -6.79, -5.83 and -6.36.", "r²SCAN": -6.33, "r²SCAN+rVV10": -6.89, "PBEsol": -7.5, "HSE06": -6.47, "DD-PBE0": -6.45}, {"member": "amorphous Ta₃N₅", "note": "Its charge is +2 in r²SCAN, r²SCAN+rVV10 and PBEsol; +4 in HSE06 and DD-PBE0. r²SCAN's cells give -7.68 and -8.66. Some have doubts on their site or state.", "r²SCAN": -8.17, "r²SCAN+rVV10": -8.77, "PBEsol": -9.79, "HSE06": -8.3, "DD-PBE0": -8.16}, {"member": "amorphous TeO₂", "note": "Its charge is +1 in r²SCAN and r²SCAN+rVV10; +2 in PBEsol; +3 in HSE06 and DD-PBE0. r²SCAN's cells give -6.47 and -6.42.", "r²SCAN": -6.44, "r²SCAN+rVV10": -6.97, "PBEsol": -7.85, "HSE06": -6.0, "DD-PBE0": -6.02}, {"member": "amorphous TiO₂", "note": "Its charge is +4. r²SCAN's cells give -8.18, -8.90 and -8.69.", "r²SCAN": -8.59, "r²SCAN+rVV10": -9.12, "PBEsol": -9.44, "HSE06": -8.39, "DD-PBE0": -8.29}, {"member": "amorphous TiSi₂O₆", "note": "Its charge is +2. r²SCAN's cells give -5.48 and -4.48. The cells are too small for a higher charge, which may be stabler.", "r²SCAN": -4.98, "r²SCAN+rVV10": -5.42, "PBEsol": -5.94, "HSE06": -4.52, "DD-PBE0": -4.55}, {"member": "amorphous WO₃", "note": "Its charge is +4. r²SCAN's cells give -10.77 and -11.63.", "r²SCAN": -11.2, "r²SCAN+rVV10": -11.27, "PBEsol": -12.06, "HSE06": -11.84, "DD-PBE0": -11.98}, {"member": "amorphous Y₂Si₂O₇", "note": "Its charge is +2 in r²SCAN, r²SCAN+rVV10, PBEsol and HSE06; +3 in DD-PBE0. r²SCAN's cells give -5.13 and -4.40. Some have doubts on their site or state.", "r²SCAN": -4.77, "r²SCAN+rVV10": -5.38, "PBEsol": -5.8, "HSE06": -4.75, "DD-PBE0": -5.05}, {"member": "amorphous Zn₂SiO₄", "note": "Its charge is +2 in r²SCAN, r²SCAN+rVV10 and PBEsol; +3 in HSE06 and DD-PBE0. r²SCAN's cells give -5.03 and -6.22.", "r²SCAN": -5.63, "r²SCAN+rVV10": -6.21, "PBEsol": -6.99, "HSE06": -5.59, "DD-PBE0": -5.87}, {"member": "amorphous ZrO₂", "note": "Its charge is +3. r²SCAN's cells give -5.44, -5.67 and -6.52.", "r²SCAN": -5.88, "r²SCAN+rVV10": -6.47, "PBEsol": -7.03, "HSE06": -5.89}, {"member": "amorphous ZrSiO₄", "note": "Its charge is +2 in r²SCAN, r²SCAN+rVV10, HSE06 and DD-PBE0; +1 in PBEsol. r²SCAN's cells give -4.90 and -3.89.", "r²SCAN": -4.39, "r²SCAN+rVV10": -4.89, "PBEsol": -5.62, "HSE06": -4.16, "DD-PBE0": -4.2}, {"member": "amorphous Zr₂Al₂O₇", "note": "Its charge is +2. r²SCAN's cells give -4.19 and -5.12. Some have doubts on their site or state.", "r²SCAN": -4.66, "r²SCAN+rVV10": -5.22, "PBEsol": -5.94, "HSE06": -4.65, "DD-PBE0": -4.67}, {"member": "amorphous silicon oxycarbide with 9% C and no H", "note": "Its charge is 0. r²SCAN's cells give -4.22, -3.10 and -4.20.", "r²SCAN": -3.84, "r²SCAN+rVV10": -4.26, "PBEsol": -5.18, "HSE06": -3.25, "DD-PBE0": -2.78}, {"member": "amorphous sp²-bonded BN", "note": "Some have doubts on their site or state.", "r²SCAN+rVV10": -6.7, "PBEsol": -7.81, "HSE06": -5.77, "DD-PBE0": -5.69}, {"member": "borophosphosilicate glass with three B and two P to 14 Si", "note": "Its charge is 0 in r²SCAN, r²SCAN+rVV10, PBEsol and HSE06; +1 in DD-PBE0. r²SCAN's cells give -2.67 and -3.09. Some have doubts on their site or state.", "r²SCAN": -2.88, "r²SCAN+rVV10": -3.29, "PBEsol": -3.9, "HSE06": -2.31, "DD-PBE0": -2.13}, {"member": "borosilicate glass with four B to 15 Si", "note": "Its charge is 0 in r²SCAN, r²SCAN+rVV10, PBEsol and HSE06; +1 in DD-PBE0. r²SCAN's cells give -1.71 and -1.96.", "r²SCAN": -1.83, "r²SCAN+rVV10": -2.24, "PBEsol": -2.71, "HSE06": -1.21, "DD-PBE0": -0.89}, {"member": "densified amorphous SiO₂", "note": "Its charge is 0 in r²SCAN, r²SCAN+rVV10, PBEsol and HSE06; +1 in DD-PBE0. r²SCAN's cells give -2.18 and -2.22.", "r²SCAN": -2.2, "r²SCAN+rVV10": -2.66, "PBEsol": -3.1, "HSE06": -1.59}, {"member": "fluorosilicate glass (SiOF) with 7% F", "note": "Its charge is 0 in r²SCAN, r²SCAN+rVV10, PBEsol and HSE06; +1 in DD-PBE0. r²SCAN's cells give -1.83, -1.98 and -2.37.", "r²SCAN": -2.06, "r²SCAN+rVV10": -2.46, "PBEsol": -3.14, "HSE06": -1.34, "DD-PBE0": -1.08}, {"member": "hydrogenated amorphous carbon (a-C:H) with 36% H", "note": "Its charge is 0. r²SCAN's cells give -5.28 and -5.20.", "r²SCAN": -5.24, "r²SCAN+rVV10": -5.73, "PBEsol": -6.71, "HSE06": -4.55, "DD-PBE0": -4.46}, {"member": "hydrogenated amorphous silicon carbide (SiC:H) with 42% H", "note": "Its charge is 0. r²SCAN's cells give -6.20, -7.13 and -6.44.", "r²SCAN": -6.59, "r²SCAN+rVV10": -7.03, "PBEsol": -8.0, "HSE06": -5.99, "DD-PBE0": -6.0}, {"member": "hydrogenated amorphous silicon carbonitride (SiCN:H) with 21% H", "note": "Its charge is 0. r²SCAN's cells give -7.42 and -7.56. Some have doubts on their site or state.", "r²SCAN": -7.49, "r²SCAN+rVV10": -7.96, "PBEsol": -8.85, "HSE06": -6.93, "DD-PBE0": -6.96}, {"member": "hydrogenated amorphous silicon carbonitride (SiCN:H) with 39% H", "note": "Its charge is 0. r²SCAN's cells give -5.36, -5.10, -5.99 and -5.51.", "r²SCAN": -5.49, "r²SCAN+rVV10": -5.91, "PBEsol": -6.94, "HSE06": -4.93, "DD-PBE0": -4.75}, {"member": "hydrogenated amorphous silicon nitride (SiN:H) with 20% H", "note": "Its charge is 0. r²SCAN's cells give -5.87, -5.27, -5.47 and -7.30. Some have doubts on their site or state.", "r²SCAN": -5.98, "r²SCAN+rVV10": -6.45, "PBEsol": -7.42, "HSE06": -5.49, "DD-PBE0": -5.4}, {"member": "hydrogenated amorphous silicon, with 10% H", "note": "Its charge is 0. r²SCAN's cells give -8.32, -8.75 and -8.17. Some have doubts on their site or state.", "r²SCAN": -8.41, "r²SCAN+rVV10": -8.82, "PBEsol": -9.67, "HSE06": -7.82, "DD-PBE0": -8.28}, {"member": "organosilicate glass (SiCOH) with CH₂ as a quarter of its bridges", "note": "Its charge is 0. r²SCAN's cells give -3.40, -3.43 and -3.55.", "r²SCAN": -3.46, "r²SCAN+rVV10": -3.84, "PBEsol": -4.62, "HSE06": -2.75, "DD-PBE0": -2.02}, {"member": "organosilicate glass (SiCOH) with one methyl group to each Si", "note": "Its charge is 0. r²SCAN's cells give -3.75, -3.38 and -3.70.", "r²SCAN+rVV10": -3.96, "PBEsol": -4.79, "HSE06": -2.98, "DD-PBE0": -2.24}, {"member": "organosilicate glass (SiCOH) with one methyl group to three Si", "note": "Its charge is 0. r²SCAN's cells give -3.58, -3.34 and -3.72.", "r²SCAN": -3.54, "r²SCAN+rVV10": -3.91, "PBEsol": -4.9, "HSE06": -2.94, "DD-PBE0": -2.19}, {"member": "organosilicate glass (SiCOH) with two methyl groups to three Si", "note": "Its charge is 0. r²SCAN's cells give -3.43, -3.19, -3.22 and -3.68.", "r²SCAN": -3.38, "r²SCAN+rVV10": -3.72, "PBEsol": -4.63, "HSE06": -2.76, "DD-PBE0": -2.0}, {"member": "phosphosilicate glass with one P to eight Si", "note": "Its charge is 0 in r²SCAN, r²SCAN+rVV10, PBEsol and HSE06; +1 in DD-PBE0. r²SCAN's cells give -3.13, -2.49 and -2.82. Some have doubts on their site or state.", "r²SCAN": -2.81, "r²SCAN+rVV10": -3.22, "PBEsol": -3.71, "HSE06": -2.18, "DD-PBE0": -1.97}, {"member": "porous organosilicate glass (SiCOH) with two methyl groups to three Si", "note": "Its charge is 0. r²SCAN's cells give -3.66, -3.63 and -3.36.", "r²SCAN": -3.55, "r²SCAN+rVV10": -3.8, "PBEsol": -4.76, "HSE06": -3.01, "DD-PBE0": -2.04}, {"member": "silicon-rich hydrogenated amorphous silicon nitride (SiN:H) with 13% H", "note": "Its charge is 0. r²SCAN's cells give -7.59 and -7.52.", "r²SCAN": -7.56, "r²SCAN+rVV10": -8.0, "PBEsol": -8.98, "HSE06": -7.15, "DD-PBE0": -7.13}]}]}